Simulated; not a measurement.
{"formula": "CdSiAs2", "space_group": "I-42d", "property": "an insulator's quasiparticle gap, as photoemission measures it", "method": {"name": "G₀W₀, starting from the crystal as relaxed in r²SCAN", "program": "dft", "settings": {"start": "r²SCAN"}, "as_run": ["G₀W₀ from r²SCAN, by the DFT code, on the structure that r²SCAN relaxed in the DFT code, with the screening's full dependence on frequency and without spin–orbit coupling or phonons."], "by_quantity": ["band gap, least direct gap: G₀W₀ from r²SCAN"], "in_general": "One step of many-body perturbation theory corrects a starting functional's band edges for screened exchange and correlation. Excitons, phonons and spin–orbit coupling, which usually lower absorption edges, are left out. Started from r²SCAN it averaged 0.1 eV above 24 simple solids' measured gaps, and started from HSE06 0.3, scattering by 0.2. From r²SCAN, shallow filled d levels left gaps too narrow, by 1.4 eV in CuCl and 0.5 in ZnO, probably partly because our basis is incomplete. The DFT code calculates the quasiparticle levels. Our own scripts extrapolate them in plane waves and k-points, interpolate the corrections onto the crystal's denser bands, and for heavy atoms may estimate spin–orbit coupling from its effect in r²SCAN.", "caveats": ["Those differ slightly, which adds to the error of any difference between the runs, and can by itself fail a check."]}, "notes": ["G₀W₀ from r²SCAN, by the DFT code, on the structure that r²SCAN relaxed in the DFT code, with the screening's full dependence on frequency and without spin–orbit coupling or phonons."], "values": {"band_gap_by_G₀W₀_from_r²SCAN_in_eV": 1.49, "least_direct_gap_by_G₀W₀_from_r²SCAN_in_eV": 1.49, "excess_of_the_least_direct_gap_over_the_band_gap_by_G₀W₀_from_r²SCAN_in_eV": 0}, "structure": {"cell": {"a": 5.918, "c": 10.937}, "sites": [["Cd", "4a", 0, 0, 0], ["Si", "4b", 0, 0, 0.5], ["As", "8d", 0.2905, 0.25, 0.125]], "relaxed_in": "r²SCAN", "starting_structure": "a calculated one from the Materials Project"}, "notes_on_the_results": {"notes": ["Band gap by G₀W₀: 1.49 eV, direct, at Γ.", "In r²SCAN, G₀W₀'s two edge states lie 1.09 eV apart. With bare exact exchange in place of r²SCAN's exchange and correlation they would lie 6.2 eV apart, so screening takes back 4.7 eV. The quasiparticles' weights Z are 0.77 at the top and 0.78 at the bottom.", "Convergence: 64 k-points, with the screening and the empty bands cut off at 100 eV, give an unconverged 1.52 eV. Extrapolating the mesh, from 32 and 64 points, changes that by +0.03 eV. Extrapolating the basis, by runs with harder PAW files and cutoffs of up to 260 eV on a coarser mesh, and by a remainder that is fitted to higher cutoffs in small cells, changes it by −0.06 eV. The numerical error is about ±0.06 eV, mostly from the basis.", "Spin–orbit coupling narrows r²SCAN's gap by 0.04 eV."], "on_the_method": {"caveats": ["The numerical error is about ±0.06 eV, mostly from the basis."], "uncertainty_of_the_calculation": {"band gap": "0.06 eV"}}}, "run_times": {"this_calculation": ["G₀W₀@r²SCAN quasiparticle energies with their ground state, 2 runs (8 atoms, 489 bands, 100 eV screening cutoff): 22 s (4 k-points) and 23 s (32 k-points) on 4 vCPUs.", "G₀W₀@r²SCAN quasiparticle energies with their ground state (8 atoms, 4×4×4 k-mesh, 489 bands, 100 eV screening cutoff): 40 s on 16 vCPUs (Intel Xeon).", "G₀W₀@r²SCAN quasiparticle energies with their ground state, 3 runs (8 atoms, 4 k-points): from 31 s (522 bands, 105 eV screening cutoff) to 19 min (1,877 bands, 260 eV screening cutoff) on 4 vCPUs (AMD EPYC), summing to 21 min.", "r²SCAN single point with band energies, 2 runs (8 atoms, 75 k-points): 13 s (bands at 1 k-point) and 16 s (bands at 10 k-points) on 4 vCPUs (Intel Xeon).", "r²SCAN+SOC single point with band energies (8 atoms, 75 k-points, with a search for the band edges over many further k-points): 22 s on 16 vCPUs (AMD EPYC).", "Together these used 1.8 vCPU-hours."]}}